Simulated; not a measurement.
{"title": "A matched pair for the selective deposition of Al: AlH₃(NMe₃), with BuSH as the inhibitor, on TiN(100) and on Si₃N₄", "precursor": "AlH₃(NMe₃) [trihydrido(trimethylamine)aluminium]", "inhibitor": "BuSH [butanethiol]", "co-reactant": "H₂ [hydrogen]", "series": ["Selective deposition: each precursor, after BuSH [butanethiol], on two surfaces. The first is bare TiN(100), and the second is amorphous Si₃N₄ with 4.3 NH₂ and 4.3 NH per nm²"], "method": "Plane-wave PAW DFT, on periodic slabs. Learned potentials quenched any glass and proposed the poses and paths, and r²SCAN+rVV10 refined the lowest, so it gives the structures, bond lengths and charges. The other functionals' energies are single points on those structures, with hybrids only where the slab has a gap. A lower pose or path may exist, and only a few sorts of first reaction were searched. On a layer those were up to three sorts at what is left of the surface, and one attack on the inhibitor.", "known_errors": "Such calculations failed our test of whether they predict a measured selectivity. A kinetic rule, which we fixed beforehand, turned their energies into a call of growth on one surface, on the other, or with no selectivity. It was right for 22 of 50 published cases (44%), where always saying “no selectivity” is right for 25. Of the 25 selective cases it got 6 and had 3 backwards, and it called 9 of the other 25 selective. Where all the functionals agreed it was right for 19 of 38. On 24 further cases it got 11, as does that same guess. This tests the slabs, the energies and that rule together, and says nothing of any one energy's accuracy. The simpler comparisons of rates that are given here weren't tested themselves, and neither they nor the methods' agreement should be read as a forecast of whether or where a film grows. Each surface is one small, ideal patch, which is taken to stay as it is. A rate is that of the most reactive site that was found, however scarce, so a face with few such sites can seem as reactive as one with many. Steps, grain boundaries, dirt, later reactions, the precursor's decomposition in the gas and the growth of nuclei are left out, so a ratio of first steps' rates isn't a film's selectivity. This method's transition states missed our check against measurements: r²SCAN+rVV10 put 18 of 19, mostly of small molecules on silicon and metals, lower against the gas than experiments do, and was off by 0.38 eV on average (76% of their mean size, or 3.7 decades in a rate at 250 °C), and rev-vdW-DF2 by 0.30 eV (59%). A second check judged r²SCAN+rVV10's mean errors by pass marks that we fixed beforehand. Its measurements are mostly of small molecules, and its desorptions mostly of weakly bound ones, near 200 K. The 55 free-energy barriers to desorption from metals were 22% off, mostly too high, which passes, but is no better than guessing one value for all (rev-vdW-DF2 was 30% off, mostly too low, and misses). Without Au and Ag r²SCAN+rVV10's error is 32%, which would miss. The 31 on bare oxides and graphite were 18% off, which passes (rev-vdW-DF2 was 29% off, and misses). The 20 prefactors of desorption were 1.5 decades off, mostly too high, which only just passes, but is no better than guessing one value for all. The 16 free-energy barriers to a first reaction on metals were 26% off, mostly too low, which misses (rev-vdW-DF2 was 26% off, mostly too low, and misses). The 14 free-energy barriers to a layer's decomposition on metals were 51% off, mostly too high, which misses, and is no better than guessing one value for all (rev-vdW-DF2 was 50% off, and misses). The worst was four times too high, in a perfect layer that left its fragments no free site, and 3 more layers gave no value. The 10 chances that a precursor reacts at a collision were 4.2 decades off, too high in 8, which misses, and is no better than guessing one value for all (rev-vdW-DF2 was 4.0 decades off, too high in 8, and misses). About half of those references are our estimates from the dose that saturates a face, whereas the calculation is for its best site. The 12 chances that H₂ or CH₄ reacts at a collision with a metal were 1.6 decades off, too high in 12, which passes (rev-vdW-DF2 was 1.0 decades off, too high in 10, and passes). The 43 full layers' densities were 27% off, which misses. On metals the outcome was right for 42 of 43 molecules that react on heating, and 18 of 27 that leave whole, which misses. Another 5 of its slowest cases hadn't ended. No rate was checked for a precursor of Mo, Ru or Hf, on a native oxide, or for any precursor on a layer. The Si₃N₄ slab isn't in its lowest form. The values here count from the slab as it was prepared, unless they say otherwise.", "definitions": "Energies are electronic ones, in eV, with no zero-point term. A binding energy, a top and a reaction energy count from the surface and the molecule apart, and are negative where they lie lower. A reaction's top is its highest saddle, or what stands in for one, and its products may lie higher still. Its barrier is that top above the whole molecule's bound state, as it's given. No barrier was searched between that state and the gas or a path's start, so the desorption barrier is taken as the binding's size. A reaction's values are those of the site where its path was followed, and its product may lie lower at another. A table of the fastest reaction's rates takes each method's own fastest at each temperature. But on a layer each reaction's way in from the gas was followed too, and gives the top where it's the harder step. A layer's loss counts from the intact layer, with any co-reactant apart. It's that of one of the better-held molecules, so a weaker one may go sooner, and the last ones later. A method that has no value for it is given r²SCAN+rVV10's in the fates. Those and the uptakes are a freshly dosed layer's, before any co-reactant. A star marks what is bound to the surface, and ·H a molecule or ligand that has taken up a hydrogen.", "rates": {"about": "Rates are by transition-state theory, from each named method's energies on r²SCAN+rVV10's structures, with a value for each temperature. The spread is the range of the methods' logarithms. rev-vdW-DF2 and optB88-vdW are close kin, so their agreement shows little. Gases are ideal, with their translation, rigid rotation, symmetry number and spin. Calculated vibrations are r²SCAN+rVV10's harmonic ones, of the whole molecule and of the surface's light atoms that it engages. A small imaginary one counts as real, and any under 50 cm⁻¹ is raised to that. Estimated vibrations come from a rule of ours, which turns a gas's rigid motions into soft vibrations and is fitted to calculated ones, so their prefactors are only typical ones. On 919 calculated states, most of them outside that fit, it misses the free energy's thermal part by 12% on average (about 13-fold in a rate at 280 °C), and by far more with bulky ligands, so it's shifted to match a like calculated state where there is one. For a bulky precursor that is bonded or reacting on an insulator's layer, that shift instead comes from fits of ours to how tightly its structure is held, made on about 4,000 calculated states. With each face left out in turn, they miss those states' thermal part by 5% on average (about threefold in a rate at 250 °C). They're less sure in the most crowded states, and at a top that is no saddle. On a conductor's layer the same fits are used, and are less sure, since they were made on insulators. They're corrected there by half of their mean miss on the clean face, for that precursor or else for others. Every site is taken to cover 0.2 nm², to match the calculated one, to ignore its neighbours and to trap each molecule that strikes it while it's empty. Desorption follows from that by detailed balance. “At once” marks a constant over kT/h, about 10¹³ s⁻¹, where this theory fails and no spread is given. A reaction's rate is how fast an unreacted site is converted for good, if that were its only reaction. A product can fall back until its by-product leaves, or until a further step uses it up, which is assumed to take a second. Only the time that a site spends unreacted is counted, so a rate can exceed that step's. A layer's group that leaves as a molecule counts as lost only once it's in the gas. An H atom that splits off an arriving molecule on a metal is assumed not to return. The rate includes the wait for a molecule, so it can't exceed the collisions, and methods that all reach that limit may still differ on the barrier. Tunnelling, other conformers and a weakly bound molecule's free gliding are left out, so the spread isn't the whole error. These are single steps on an ideal face, and not rates of growth.", "celsius": [150, 250, 350], "pressures_Pa": {"precursor": 10, "inhibitor": 100, "co-reactant": 100}}, "surfaces": {"TiN(100)": {"is": "bare TiN(100)", "work_function_eV": {"r²SCAN+rVV10": 2.79}}, "Si₃N₄": {"is": "amorphous Si₃N₄ with 4.3 NH₂ and 4.3 NH per nm²", "note": "This is one patch of 1.2 nm² of one glass, whose sites differ from each other and from other patches'. Its top has tetrahedra that share an edge, which may be unusually reactive.", "slab's_band_edges_from_the_vacuum_eV": {"r²SCAN+rVV10": {"highest_filled": -4.53, "lowest_empty": -0.76}, "HSE06-D3(BJ)": {"highest_filled": -5.15, "lowest_empty": -0.75}}}}, "precursor_on_the_clean_surfaces": {"TiN(100)": {"cell": "1.16 nm², 104 atoms before the gas, 3×3 k-points and 510 eV", "doubts": ["Some of these results are doubtful; see the notes after them."], "whole_molecule": {"held_by": "1 bond between its Al and the face's N and 2 bonds between its H and the face's Ti", "shortest_distances_Å": {"its Al to the face's N": 1.99, "its H to the face's Ti": 1.93}, "its_most_stretched_bond": "Al–N, by 5%", "bader_charge_of_the_bound_molecule_e": 0.13, "binding_energy_eV": {"r²SCAN+rVV10": -2.12, "rev-vdW-DF2": -1.87, "optB88-vdW": -1.94, "spread": "0.25 eV (12%)"}, "vibrations": "calculated", "desorption": {"log10_prefactor_per_second_at_250_C": 17.8, "log10_rate_constant_per_second": {"r²SCAN+rVV10": [-6.0, -1.4, 1.7], "rev-vdW-DF2": [-2.9, 1.1, 3.7], "optB88-vdW": [-3.8, 0.3, 3.1], "spread": [3.1, 2.5, 2.0]}}}, "fastest_reaction_by_r²SCAN+rVV10_at_250_C": {"equation": "AlH₃(NMe₃) → AlH₃* + NMe₃*, and then C₃H₉N leaves to the gas", "doubts": ["Some of these results are doubtful; see the notes after them."], "sort": "scission of its Al–NMe₃ bond", "lengths_at_its_top_Å": {"Al–N, parting": 3.69}, "reaction_energy_with_the_by_product_in_the_gas_eV": {"r²SCAN+rVV10": -1.14, "rev-vdW-DF2": -0.99, "optB88-vdW": -1.0, "spread": "0.15 eV (13%)"}, "desorption_barrier_of_the_by_product_eV": {"r²SCAN+rVV10": 1.22, "rev-vdW-DF2": 1.06, "optB88-vdW": 1.19, "spread": "0.16 eV (13%)"}, "vibrations": "calculated", "log10_prefactor_per_second_at_250_C": 13.9, "notes_on_the_results": {"doubts": ["Another proposed path, which might be lower, came to nothing in DFT.", "Its saddle is very loose, or another motion's.", "Its by-product was taken away and the rest relaxed. A short scan of any bond that held it met nothing harder than the reaction itself, but no saddle was searched for, so the rate is an upper limit."]}}, "other_reactions": [{"equation": "AlH₃(NMe₃) → AlH₂(NMe₃)* + H*", "r²SCAN+rVV10": {"reaction_energy_eV": -1.22}, "notes_on_the_results": {"doubts": ["At 250 °C its product mostly falls back."]}}], "notes_on_the_results": {"doubts": ["The program warned of the electronic state or energy of the bound molecule (density in vacuum)."]}}, "Si₃N₄": {"cell": "1.16 nm², 105 atoms before the gas, 1×1 k-points and 510 eV", "whole_molecule": {"held_by": "1 bond between its Al and the face's N", "shortest_distances_Å": {"its Al to the face's N": 2.13}, "its_most_stretched_bond": "Al–N, by 9%", "bader_charge_of_the_bound_molecule_e": 0.04, "binding_energy_eV": {"r²SCAN+rVV10": -1.09, "rev-vdW-DF2": -1.0, "optB88-vdW": -1.15, "HSE06-D3(BJ)": -1.21, "ωB97M-V": -1.16, "spread": "0.21 eV (19%)"}, "vibrations": "calculated", "desorption": {"log10_prefactor_per_second_at_250_C": 17.5, "log10_rate_constant_per_second": {"r²SCAN+rVV10": [5.8, 8.1, 9.6], "rev-vdW-DF2": [6.9, 9.0, 10.3], "optB88-vdW": [5.2, 7.6, 9.2], "HSE06-D3(BJ)": [4.4, 7.0, 8.6], "ωB97M-V": [5.0, 7.4, 9.1], "spread": [2.5, 2.0, 1.7]}}}, "fastest_reaction_by_r²SCAN+rVV10_at_250_C": {"equation": "AlH₃(NMe₃) → AlH₃* + NMe₃", "doubts": ["Some of these results are doubtful; see the notes after them."], "sort": "loss of its NMe₃ to the gas", "lengths_at_its_top_Å": {"Al–N, parting": 3.23, "Al–N, forming": 2.01}, "reaction_energy_with_the_by_product_in_the_gas_eV": {"r²SCAN+rVV10": -0.3, "rev-vdW-DF2": -0.31, "optB88-vdW": -0.34, "HSE06-D3(BJ)": -0.47, "ωB97M-V": -0.31, "spread": "0.17 eV (57%)"}, "desorption_barrier_of_the_by_product_eV": {"r²SCAN+rVV10": 0.58, "rev-vdW-DF2": 0.52, "optB88-vdW": 0.68, "HSE06-D3(BJ)": 0.58, "ωB97M-V": 0.65, "spread": "0.16 eV (28%)"}, "vibrations": "calculated", "log10_prefactor_per_second_at_250_C": 13.8, "notes_on_the_results": {"doubts": ["Its saddle is very loose, or another motion's."]}}, "other_reactions": [{"equation": "N–H* + AlH₃(NMe₃) → N–AlH₂(NMe₃)* + H₂", "r²SCAN+rVV10": {"reaction_energy_with_the_by_product_in_the_gas_eV": -1.16, "the_same_with_the_product_settled_to_a_lower_form_which_the_rates_do_not_use_eV": -1.28}}]}}, "inhibitor_on_the_clean_surfaces": {"TiN(100)": {"cell": "1.16 nm², 104 atoms before the gas, 3×3 k-points and 510 eV", "whole_molecule": {"held_by": "1 bond between its S and the face's Ti", "shortest_distances_Å": {"its S to the face's Ti": 2.68}, "bader_charge_of_the_bound_molecule_e": -0.04, "binding_energy_eV": {"r²SCAN+rVV10": -1.06, "rev-vdW-DF2": -0.93, "optB88-vdW": -1.07, "spread": "0.14 eV (13%)"}, "vibrations": "calculated", "desorption": {"log10_prefactor_per_second_at_250_C": 17.6, "log10_rate_constant_per_second": {"r²SCAN+rVV10": [6.0, 8.3, 9.8], "rev-vdW-DF2": [7.6, 9.6, 10.8], "optB88-vdW": [5.9, 8.2, 9.7], "spread": [1.7, 1.4, 1.1]}}}, "fastest_reaction_by_r²SCAN+rVV10_at_250_C": {"equation": "BuSH → SBu* + H*, by S–H scission, with the H going to the face's N", "doubts": ["Some of these results are doubtful; see the notes after them."], "sort": "scission of its S–H bond at the face's N", "lengths_at_its_top_Å": {"S–H, parting": 1.55, "H–N, forming": 1.45}, "bader_charge_of_the_gas's_atoms_at_its_end_e": -0.27, "vibrations": "calculated and estimated", "log10_prefactor_per_second_at_250_C": 13.4, "notes_on_the_results": {"doubts": ["By r²SCAN+rVV10 at 250 °C its H could return within a second, so its rate holds only if that H is carried off."]}}, "other_reactions": [{"equation": "BuSH → SBu* + H*, by S–H scission, on the face's metal atoms"}, {"equation": "BuSH → SH* + C₄H₉*"}]}, "Si₃N₄": {"cell": "1.16 nm², 105 atoms before the gas, 1×1 k-points and 510 eV", "whole_molecule": {"held_by": "1 hydrogen bond between its H and the face's N and 1 hydrogen bond between its S and the face's H", "shortest_distances_Å": {"its H to the face's N": 2.03, "its S to the face's H": 2.5}, "bader_charge_of_the_bound_molecule_e": -0.04, "binding_energy_eV": {"r²SCAN+rVV10": -0.77, "rev-vdW-DF2": -0.71, "optB88-vdW": -0.87, "HSE06-D3(BJ)": -0.88, "ωB97M-V": -0.77, "spread": "0.17 eV (22%)"}, "vibrations": "calculated", "desorption": {"log10_prefactor_per_second_at_250_C": 17.4, "log10_rate_constant_per_second": {"r²SCAN+rVV10": [9.4, 10.9, 11.9], "rev-vdW-DF2": [10.1, 11.5, 12.4], "optB88-vdW": [8.2, 9.9, 11.1], "HSE06-D3(BJ)": [8.0, 9.8, 11.0], "ωB97M-V": [9.4, 10.9, 11.9], "spread": [2.1, 1.7, 1.4]}}}, "fastest_reaction_by_r²SCAN+rVV10_at_250_C": {"equation": "NH₂* + BuSH → SBu* + NH₃", "sort": "condensation of its S–H with the face's N–H group", "lengths_at_its_top_Å": {"S–H, parting": 2.42, "H–N, forming": 1.02, "Si–S, forming": 2.84}, "reaction_energy_with_the_by_product_in_the_gas_eV": {"r²SCAN+rVV10": -0.19, "rev-vdW-DF2": -0.22, "optB88-vdW": -0.29, "HSE06-D3(BJ)": -0.34, "ωB97M-V": -0.2, "spread": "0.15 eV (79%)"}, "the_same_with_the_product_settled_to_a_lower_form_which_the_rates_do_not_use_eV": {"r²SCAN+rVV10": -0.32, "rev-vdW-DF2": -0.33, "optB88-vdW": -0.42, "HSE06-D3(BJ)": -0.46, "ωB97M-V": -0.36, "spread": "0.14 eV (44%)"}, "desorption_barrier_of_the_by_product_eV": {"r²SCAN+rVV10": 0.54, "rev-vdW-DF2": 0.51, "optB88-vdW": 0.57, "HSE06-D3(BJ)": 0.56, "ωB97M-V": 0.55, "spread": "0.06 eV (11%)"}, "vibrations": "calculated", "log10_prefactor_per_second_at_250_C": 11.6}, "other_reactions": [{"equation": "BuSH → SBu* + H*, by S–H scission, opening one of the face's Si–N bonds", "notes_on_the_results": {"doubts": ["At 250 °C its product mostly falls back."]}}]}}, "inhibitor_layers": {"TiN(100)": {"form": "a layer of C₄H₉S from BuSH, held by S–Ti bonds (BuSH → C₄H₉S* + ½ H₂)", "doubts": ["Some of these results are doubtful; see the notes after them."], "molecules_in_the_cell": 10, "molecules_per_nm2": 5.6, "height_Å": 7.6, "bonds_to_the_face": {"S–Ti": {"for_each_molecule": 1.8, "mean_Å": 2.59}}, "share_of_the_face_hidden_from_above": 1.0, "widest_opening_from_above_Å": 0.1, "widest_opening_with_one_missing_Å": 0.3, "energy_of_adding_the_first_eV": {"r²SCAN+rVV10": -1.57, "rev-vdW-DF2": -1.33, "optB88-vdW": -1.49, "spread": "0.24 eV (15%)"}, "loss_by_heat": {"equation": "C₄H₉S* → C₄H₉* + S*", "doubts": ["Like thiolates on this face pass their alkyl to a neighbour's S, over far lower tops. No such path was calculated here, so the layer may go sooner than this.", "Some of these results are doubtful; see the notes after them."], "reaction_energy_eV": {"r²SCAN+rVV10": 2.25, "rev-vdW-DF2": 2.47, "optB88-vdW": 2.38, "spread": "0.22 eV (10%)"}, "vibrations": "calculated and estimated", "notes_on_the_results": {"doubts": ["By r²SCAN+rVV10 at 250 °C its product mostly falls back, so its rate of crossing is an upper limit on its decomposing by this path.", "A stretch of its way has no located saddle, and a higher one may lie there.", "In C₄H₉S* → C₄H₉* + S* nothing was followed to the gas. Its products lie where the path ended, which may be far above their lowest places. So the molecule may decompose nearly as fast as it crosses that top.", "The layer is crowded, in that its weakest molecule gains up to 0.6 eV less than a lone one in r²SCAN+rVV10. Any one molecule's loss can relieve that, so a fast loss may only thin the layer."]}}, "loss_by_H₂": {"equation": "C₄H₉S* + H₂ → BuSH + H* (one of its paths)", "doubts": ["Some of these results are doubtful; see the notes after them."], "vibrations": "calculated", "notes_on_the_results": {"doubts": ["A stretch of its way has no located saddle, and a higher one may lie there.", "This is of H₂'s binding. No bound state of the whole molecule was found.", "The layer is crowded, in that its weakest molecule gains up to 0.6 eV less than a lone one in r²SCAN+rVV10. Any one molecule's loss can relieve that, so a fast loss may only thin the layer."]}}, "notes_on_the_results": {"doubts": ["The program warned of the cell with 8 molecules (density in vacuum).", "The program warned of the cell with 10 molecules (density in vacuum).", "The program warned of the cell with 11 molecules (density in vacuum)."]}}, "Si₃N₄": {"height_Å": 4.0, "bonds_to_the_face": {"S–Si": {"for_each_molecule": 1.0, "mean_Å": 2.16}}, "share_of_the_face_hidden_from_above": 0.75, "widest_opening_with_one_missing_Å": 5.9, "face's_protons_left_in_the_cell": {"N–H": 9}, "energy_of_adding_the_first_eV": {"r²SCAN+rVV10": -0.42, "rev-vdW-DF2": -0.42, "optB88-vdW": -0.54, "HSE06-D3(BJ)": -0.61, "ωB97M-V": -0.45, "spread": "0.19 eV (45%)"}, "notes_on_the_results": {"doubts": ["By r²SCAN+rVV10 this form wouldn't be taken up in 100 s at 100 Pa and then stay for a second, between 100 and 300 °C, so the layer may not form."]}}}, "precursor_on_a_full_layer": {"Si₃N₄": "It wasn't calculated, since this layer isn't shown to stay at any of these temperatures, by any of the methods."}, "precursor_on_a_layer_with_one_molecule_missing": {"TiN(100)": {"not_searched": ["The clean face's reaction AlH₃(NMe₃) → AlH₂(NMe₃)* + H* wasn't searched here.", "The products of scission of its Al–NMe₃ bond didn't keep their bonds as DFT relaxed them."], "whole_molecule": {"held_by": "no bond or hydrogen bond, going by distances", "shortest_distances_Å": {"its Al to an inhibitor's H": 2.76}, "height_of_its_Al_above_the_undisturbed_layer's_highest_heavy_atom_Å": 1.6, "bader_charge_of_the_bound_molecule_e": 0.03, "binding_energy_eV": {"r²SCAN+rVV10": -0.36, "rev-vdW-DF2": -0.35, "optB88-vdW": -0.51, "spread": "0.16 eV (44%)"}, "vibrations": "estimated", "desorption": {"log10_rate_constant_per_second": {"r²SCAN+rVV10": ["at once", "at once", "at once"], "rev-vdW-DF2": ["at once", "at once", "at once"], "optB88-vdW": [11.6, 12.6, "at once"]}}}, "notes_on_the_results": {"doubts": ["The search met a form of the layer that lies 0.19 eV below the one that it was given, and its energies count from that."]}}, "Si₃N₄": "It wasn't calculated, since this layer isn't shown to stay at any of these temperatures, by any of the methods."}, "comparison": {"about": "These are calculated steps on ideal slabs, and no forecast of whether or where a film grows, even where the methods agree. A rule that we built on such steps called 22 of 50 published cases of selective deposition rightly (44%), where always saying “no selectivity” gets 25. What follows comes from the same states as the rates above. The precursor's uptake is how often an empty site gains it for at least a second. Where the bound molecule stays that long, every collision is assumed to count, less any that a calculated saddle before that state turns back. Otherwise it's the collisions times the chance of its likeliest reaction that leaves its central atom there. It has a range where a product can fall back or carry that atom off, or where the whole molecule, if it ignored its neighbours, would fill most sites but leaves within a second, as the further step that uses that state up takes a second or no time. Where r²SCAN+rVV10 has a by-product leave within that second, its calculated exit is the further step, and gives no range. By our own criterion the inhibitor stays where a lone molecule takes the layer's form within 100 s at 100 Pa, and then can't return to the gas within a second. A form that loses an H to a metal, or an acidic one to a bare metallic nitride's N or a metal's adsorbed O (whose hop to the metal is assumed), stays instead unless it's over 0.2 eV uphill in free energy, with that H adsorbed or gone as H₂ at 0.1 Pa, and always where we lack the H's energy. The layer is then taken to be complete, unless heat removes one of its molecules, or takes one over the top of a scission on a metal (other than a β hydrogen's), within a second, which may only thin it, and the precursor then has no rate. Nor has it where a form that wouldn't last crosses such a top, or loses one of two fragments other than H, sooner than it returns to the gas. Otherwise, where no form stays the surface is taken to be clean, though a few molecules may still break there, and where only another form does, whose layer wasn't calculated, the precursor has no rate. A layer is full by our own cut-off on what a further molecule gains, and a missing molecule's site is as it was before the inhibitor came. Further bonds, cross-links and reactions of a molecule's leftover ligands are left out, and only a few sorts of loss were searched. A form that has given off a by-product is assumed not to return, though on a hydroxylated oxide it might, by taking a neighbouring OH's proton.", "the_inhibitor's_fate": {"TiN(100)": {"note": "These leave out a possible way of decomposing, which wasn't searched.", "r²SCAN+rVV10": ["stays", "stays", "stays"], "rev-vdW-DF2": ["stays", "stays", "stays"], "optB88-vdW": ["stays", "stays", "stays"]}, "Si₃N₄": {"r²SCAN+rVV10": ["reacts too slowly to stay", "reacts too slowly to stay", "reacts too slowly to stay"], "rev-vdW-DF2": ["reacts too slowly to stay", "reacts too slowly to stay", "reacts too slowly to stay"], "optB88-vdW": ["reacts too slowly to stay", "reacts too slowly to stay", "reacts too slowly to stay"], "HSE06-D3(BJ)": ["reacts too slowly to stay", "reacts too slowly to stay", "reacts too slowly to stay"], "ωB97M-V": ["reacts too slowly to stay", "reacts too slowly to stay", "reacts too slowly to stay"]}}, "log10_of_the_precursor's_uptake_on_TiN(100)_over_that_on_Si₃N₄": {"without the inhibitor": {"r²SCAN+rVV10": [0.0, 0.0, 0.1], "rev-vdW-DF2": [0.0, 0.0, 0.1], "optB88-vdW": [0.0, 0.0, 0.0], "spread": [0.0, 0.0, 0.1]}}, "at_250_C": {"the inhibitor": "By r²SCAN+rVV10, on TiN(100) the inhibitor stays, and on Si₃N₄ it reacts too slowly to stay. On TiN(100) the layer's form lasts only if the H that it loses is carried off. On TiN(100) the layer may decompose far sooner than calculated, by a scission that wasn't searched. On Si₃N₄ the inhibitor would react in about 10^4.7 s, so a longer dose or a slightly lower barrier would leave some of it.", "without the inhibitor": "By r²SCAN+rVV10, on TiN(100) the precursor binds by 2.1 eV and stays, and is assumed to be taken up at every collision, which is an upper limit, as any barrier on its way in is left out. On Si₃N₄ the precursor is taken up by reacting (AlH₃(NMe₃) → AlH₃* + NMe₃), at about 10^4 s⁻¹. Its calculated uptake is within tenfold on the two by all 3 methods. It's over 1 s⁻¹ on both by all 3 methods."}}, "run_times": {"about": "Measured hours of all the calculations that this pair draws on, most of which other records share. A card is a GPU.", "programs": ["dft", "dft", "PET-MAD-S 1.6.0", "simple-dftd3 1.7"], "r²SCAN+rVV10": {"core_hours": 2190.75}, "rev-vdW-DF2": {"core_hours": 194.04}, "optB88-vdW": {"core_hours": 230.62}, "HSE06-D3(BJ)": {"core_hours": 11.11, "card_hours": 0.07}, "ωB97M-V": {"core_hours": 22.84, "card_hours": 0.12}, "searches, and other runs": {"core_hours": 1103.28, "card_hours": 0.26}}}